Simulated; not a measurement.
{"material": "amorphous SiO₂/largely crystalline HfO₂ with an oxide layer of 50% B and 50% Ce", "family": "dipole layers between amorphous silica and largely crystalline hafnia", "design": {"dopant": "B", "codopant": "Ce", "share": 50}, "added_cations_1e14_per_cm2": {"B": 3.63, "Ce": 3.63}, "method": "Learned potentials made this structure. NEP89 quenched the two films, and PET-MAD relaxed them, and then, with every mass set to 25 u, melted the middle of the stack at 5000 K, held it at 3200 K for 4.5 ps, cooled it to 1400 K in 9 ps and then to 100 K, and relaxed it. r²SCAN at 500 eV (PAW, Γ point, dipole correction) then relaxed it for up to 12 steps, towards 0.12 eV/Å. Atoms tagged 0 stayed where the potentials put them, and those tagged 2 moved as one body. The undoped stacks' and crystalline oxides' values were calculated beforehand in the DFT code, with the same PAW files. A threshold shift is the vacuum step of a blank, which is the same stack with a layer of HfO₂, less this stack's.", "check_against_measurements": "This method missed its check: for six elements, differences between mean shifts were 0.32 V off, where 0.25 was allowed and predicting no change gives 0.44. That supports a large change's direction, and not its size. The other quantities are unchecked. No measured shift was compared for B. No measured shift was compared for Ce.", "limits": "There is no silicon channel, gate metal or fixed charge, and the layer was put at the interface by hand. The potentials have no explicit long-range electrostatics. PET-MAD's energies favour large dipoles more than r²SCAN's do, so it probably exaggerates differences between layers. The slab's free faces can set its gap. The melt's height is fixed by an assumed volume for each oxide, which the added thickness mostly repeats.", "note": "This is one small glass. Its step scatters from glass to glass by 0.6 to 1.2 V, depending on the layer, so only the mean of many is a prediction. A state's shares are as the DFT code divides it among the atoms, and another division would give other shares.", "zero_of_the_shifts": "The blank only adds HfO₂ to HfO₂, which should shift nothing, yet its vacuum step lies 0.26 ± 0.05 V from that of the stack with no layer, for an unknown cause. So the zero of these shifts is unsure by about that much, and those from the blank were mostly more negative than the measured ones.", "threshold_shift_of_all_cells_V": {"mean": -0.518, "standard_error": 0.064, "cells": 124, "mean_from_the_stack_with_no_layer": -0.257}, "r2SCAN": {"vacuum_step_hafnia_less_silica_eV": -1.324, "slab_gap_eV": 1.829, "highest_filled_state_shares": {"O": 0.96, "Si": 0.0, "Hf": 0.04, "Ce": 0.0, "B": 0.0}, "lowest_empty_state_shares": {"O": 0.03, "Si": 0.0, "Hf": 0.0, "Ce": 0.96, "B": 0.0}, "threshold_shift_V": -0.517, "largest_force_left_eV_per_angstrom": 0.117, "dopants": {"B": {"effective_coordination_number": 2.97, "oxygen_bond_angstrom": 1.374, "share_of_its_oxygens_on_Si": 0.2, "share_of_its_oxygens_on_Hf": 0.4}, "Ce": {"effective_coordination_number": 4.39, "oxygen_bond_angstrom": 2.186, "share_of_its_oxygens_on_Si": 0.47, "share_of_its_oxygens_on_Hf": 0.2}}, "Si_O_Si_bridges": 42, "oxygens_on_one_Si": 12, "O_O_bonds": 0}, "structure_from_the_learned_potentials": {"cell_angstrom": [10.5, 10.5, 29.0], "elements": "O Si O Si O O Si Si O Si O Si O O O O Si O O O O Si Si O O O Si O O O O O Si O O O O Si O O O O Si O O Si Si Si O O O Si O O Si O O O O O O Si Si O O O O O Si Si Si Si O Hf O O Hf O O O Hf Hf O O O Hf O Hf O Hf O O Hf O O O O Hf O O O O O Hf Hf O O Hf Hf O O Hf Hf O Hf O O Hf O O O O O O O O Hf O Hf O Hf O O O O O O Hf O O O Hf Hf Hf O O O O O O O Ce B O B O Ce B Ce Ce O B O O O O", "tags": "0011100001111100010101111001100101010111011010111111001101100000000000111122222221121211112122221211111121212222222221211112222111221212111121111111111111111111111111", "positions_angstrom": [[10.264, 2.8, 5.378], [2.263, 7.018, 6.922], [3.847, 6.511, 13.516], [6.264, 9.359, 12.169], [3.274, 8.889, 12.568], [3.798, 2.827, 8.167], [10.419, 5.594, 7.418], [8.931, 3.667, 5.887], [3.517, 6.931, 5.919], [5.024, 5.457, 13.903], [4.567, 1.133, 10.018], [3.8, 2.524, 9.742], [7.226, 3.692, 10.9], [3.371, 10.282, 14.783], [2.628, 7.058, 8.503], [5.298, 7.05, 7.743], [6.586, 6.3, 8.335], [7.673, 9.678, 12.812], [7.691, 7.498, 8.4], [8.79, 6.805, 10.746], [1.378, 5.684, 6.739], [1.644, 1.469, 11.484], [3.659, 10.305, 13.212], [9.294, 2.478, 9.917], [0.69, 0.311, 10.89], [4.754, 1.205, 6.226], [3.985, 2.627, 6.563], [5.987, 9.462, 10.593], [2.372, 2.73, 14.976], [5.816, 10.239, 8.197], [1.142, 0.468, 6.008], [0.268, 2.766, 16.919], [9.658, 3.0, 8.448], [2.859, 0.927, 12.411], [2.437, 2.69, 6.015], [1.028, 0.432, 16.147], [10.167, 6.987, 8.194], [5.878, 4.564, 10.874], [4.549, 3.739, 10.51], [5.287, 10.469, 12.957], [7.506, 3.908, 5.101], [1.475, 8.396, 10.448], [5.906, 0.292, 9.698], [3.308, 9.922, 7.318], [0.779, 2.403, 12.446], [5.055, 7.336, 6.156], [0.535, 9.572, 9.878], [9.05, 7.537, 9.325], [6.18, 5.748, 9.818], [8.398, 1.993, 12.494], [9.506, 9.059, 9.698], [4.102, 7.548, 12.314], [1.452, 8.335, 6.414], [1.031, 9.946, 8.415], [2.271, 7.05, 10.082], [2.305, 2.36, 10.301], [5.306, 8.948, 5.932], [3.697, 6.979, 10.868], [5.769, 5.092, 12.438], [5.923, 6.235, 5.29], [10.247, 4.506, 8.6], [1.723, 9.815, 6.993], [6.281, 4.722, 5.862], [6.855, 5.044, 7.351], [4.933, 3.802, 5.934], [8.547, 2.899, 7.27], [9.44, 5.187, 6.197], [0.447, 2.175, 7.863], [0.943, 2.064, 6.293], [4.836, 10.209, 6.891], [10.207, 1.232, 16.638], [8.047, 2.283, 10.946], [9.258, 3.988, 18.938], [4.23, 9.099, 18.424], [0.597, 6.401, 23.836], [0.592, 8.843, 23.898], [9.346, 2.455, 23.475], [2.342, 6.45, 21.877], [4.092, 6.4, 23.834], [2.344, 1.203, 21.893], [2.342, 7.696, 23.466], [2.915, 1.152, 16.073], [5.88, 2.864, 19.372], [9.343, 9.175, 22.084], [7.462, 5.274, 20.232], [5.845, 2.455, 23.475], [4.094, 0.031, 20.222], [2.227, 0.872, 19.75], [7.927, 5.998, 17.826], [9.31, 6.229, 19.543], [5.84, 6.454, 21.877], [6.181, 6.069, 14.814], [0.596, 5.037, 22.359], [2.343, 3.921, 22.078], [7.594, 8.843, 23.899], [0.594, 3.599, 23.894], [0.57, 10.397, 20.158], [9.343, 7.699, 23.468], [9.192, 1.414, 15.348], [5.544, 5.236, 18.322], [5.734, 7.883, 17.845], [8.693, 7.239, 14.456], [9.422, 8.56, 17.297], [6.131, 6.81, 19.601], [4.094, 10.289, 22.375], [2.53, 5.161, 18.166], [9.346, 6.451, 21.881], [9.338, 9.501, 19.208], [7.595, 10.291, 22.378], [5.845, 3.925, 22.08], [7.595, 1.157, 23.852], [2.344, 2.452, 23.476], [0.594, 10.289, 22.376], [9.347, 3.921, 22.076], [7.597, 5.037, 22.357], [0.597, 1.156, 23.852], [4.092, 8.841, 23.896], [0.688, 4.053, 18.357], [4.095, 1.155, 23.851], [0.056, 5.873, 17.664], [3.888, 5.176, 20.308], [1.289, 7.107, 15.289], [0.713, 5.287, 20.183], [5.845, 9.179, 22.088], [7.597, 3.6, 23.89], [5.844, 1.207, 21.893], [5.843, 7.697, 23.466], [5.609, 0.033, 18.116], [6.018, 0.927, 19.759], [4.242, 7.748, 19.946], [4.093, 5.037, 22.359], [2.343, 9.176, 22.085], [2.216, 2.763, 19.18], [9.345, 1.202, 21.895], [7.958, 7.842, 19.706], [7.592, 6.402, 23.83], [0.176, 7.815, 19.435], [0.68, 7.635, 17.102], [4.265, 2.667, 17.079], [7.705, 10.483, 20.176], [4.093, 3.598, 23.892], [7.311, 4.107, 18.351], [2.427, 6.577, 19.727], [4.073, 3.95, 18.717], [1.233, 6.639, 12.939], [1.34, 5.84, 10.683], [10.218, 4.985, 12.276], [1.73, 4.891, 14.478], [8.483, 4.408, 14.152], [7.156, 1.184, 10.151], [6.678, 3.018, 16.779], [8.245, 6.158, 12.823], [2.773, 3.978, 14.655], [7.002, 9.498, 15.588], [5.499, 2.428, 16.406], [4.122, 4.247, 14.518], [7.39, 7.493, 16.193], [0.769, 5.787, 11.932], [10.036, 3.22, 13.838], [7.282, 0.633, 14.452], [2.457, 7.957, 18.082], [1.48, 6.276, 14.245], [9.535, 0.615, 17.973], [5.377, 1.539, 15.394], [5.718, 7.853, 12.467], [2.892, 0.21, 17.958]]}, "structure_after_r2SCAN": {"cell_angstrom": [10.5, 10.5, 29.0], "elements": "O Si O Si O O Si Si O Si O Si O O O O Si O O O O Si Si O O O Si O O O O O Si O O O O Si O O O O Si O O Si Si Si O O O Si O O Si O O O O O O Si Si O O O O O Si Si Si Si O Hf O O Hf O O O Hf Hf O O O Hf O Hf O Hf O O Hf O O O O Hf O O O O O Hf Hf O O Hf Hf O O Hf Hf O Hf O O Hf O O O O O O O O Hf O Hf O Hf O O O O O O Hf O O O Hf Hf Hf O O O O O O O Ce B O B O Ce B Ce Ce O B O O O O", "tags": "0011100001111100010101111001100101010111011010111111001101100000000000111122222221121211112122221211111121212222222221211112222111221212111121111111111111111111111111", "positions_angstrom": [[10.264, 2.8, 5.378], [2.263, 7.018, 6.922], [3.936, 6.527, 13.52], [6.347, 9.251, 12.048], [3.361, 8.849, 12.42], [3.798, 2.827, 8.167], [10.419, 5.594, 7.418], [8.931, 3.667, 5.887], [3.517, 6.931, 5.919], [5.119, 5.463, 13.87], [4.552, 1.08, 10.015], [3.806, 2.483, 9.731], [7.265, 3.68, 10.898], [3.542, 10.15, 14.676], [2.628, 7.058, 8.503], [5.298, 7.05, 7.743], [6.586, 6.3, 8.335], [7.775, 9.546, 12.639], [7.691, 7.498, 8.4], [8.827, 6.743, 10.694], [1.378, 5.684, 6.739], [1.684, 1.424, 11.486], [3.774, 10.238, 13.1], [9.304, 2.443, 9.903], [0.744, 0.252, 10.907], [4.754, 1.205, 6.226], [3.985, 2.627, 6.563], [6.026, 9.379, 10.49], [2.495, 2.72, 14.872], [5.816, 10.239, 8.197], [1.142, 0.468, 6.008], [0.287, 2.795, 16.587], [9.658, 3.0, 8.448], [2.928, 0.89, 12.392], [2.437, 2.69, 6.015], [1.191, 0.457, 15.965], [10.167, 6.987, 8.194], [5.896, 4.522, 10.842], [4.58, 3.681, 10.503], [5.394, 10.393, 12.814], [7.506, 3.908, 5.101], [1.474, 8.333, 10.445], [5.903, 0.265, 9.692], [3.308, 9.922, 7.318], [0.814, 2.351, 12.443], [5.055, 7.336, 6.156], [0.558, 9.532, 9.877], [9.059, 7.534, 9.306], [6.194, 5.725, 9.813], [8.422, 1.929, 12.456], [9.518, 9.043, 9.712], [4.157, 7.482, 12.242], [1.452, 8.335, 6.414], [1.031, 9.946, 8.415], [2.271, 6.994, 10.064], [2.316, 2.329, 10.299], [5.306, 8.948, 5.932], [3.697, 6.852, 10.845], [5.784, 5.05, 12.396], [5.923, 6.235, 5.29], [10.247, 4.506, 8.6], [1.723, 9.815, 6.993], [6.281, 4.722, 5.862], [6.855, 5.044, 7.351], [4.933, 3.802, 5.934], [8.547, 2.899, 7.27], [9.44, 5.187, 6.197], [0.447, 2.175, 7.863], [0.943, 2.064, 6.293], [4.836, 10.209, 6.891], [10.334, 1.202, 16.426], [8.062, 2.254, 10.922], [9.439, 3.959, 18.676], [4.394, 9.032, 18.173], [0.778, 6.329, 23.546], [0.773, 8.77, 23.608], [9.527, 2.382, 23.185], [2.524, 6.378, 21.588], [4.273, 6.327, 23.545], [2.525, 1.13, 21.604], [2.524, 7.624, 23.177], [3.106, 1.098, 15.882], [6.068, 2.81, 19.095], [9.524, 9.103, 21.795], [7.622, 5.19, 19.946], [6.026, 2.382, 23.186], [4.271, -0.023, 19.944], [2.397, 0.832, 19.482], [8.109, 5.936, 17.563], [9.476, 6.162, 19.276], [6.021, 6.382, 21.587], [6.327, 6.077, 14.702], [0.777, 4.965, 22.07], [2.524, 3.848, 21.788], [7.775, 8.77, 23.61], [0.775, 3.527, 23.604], [0.763, 10.328, 19.883], [9.524, 7.626, 23.178], [9.324, 1.307, 15.138], [5.73, 5.168, 18.017], [5.898, 7.816, 17.609], [8.856, 7.162, 14.319], [9.562, 8.561, 17.083], [6.295, 6.724, 19.349], [4.275, 10.217, 22.086], [2.718, 5.112, 17.882], [9.527, 6.378, 21.591], [9.5, 9.463, 18.993], [7.776, 10.218, 22.088], [6.026, 3.853, 21.791], [7.776, 1.085, 23.563], [2.525, 2.38, 23.186], [0.775, 10.217, 22.086], [9.528, 3.848, 21.786], [7.778, 4.964, 22.067], [0.778, 1.083, 23.562], [4.273, 8.769, 23.606], [0.85, 4.033, 18.049], [4.276, 1.083, 23.561], [0.235, 5.854, 17.375], [4.09, 5.113, 20.021], [1.496, 7.15, 15.108], [0.902, 5.222, 19.889], [6.026, 9.107, 21.798], [7.778, 3.527, 23.6], [6.025, 1.134, 21.604], [6.024, 7.625, 23.177], [5.765, -0.022, 17.838], [6.183, 0.876, 19.471], [4.414, 7.684, 19.694], [4.274, 4.964, 22.069], [2.524, 9.103, 21.795], [2.352, 2.695, 18.848], [9.526, 1.129, 21.605], [8.114, 7.768, 19.439], [7.773, 6.33, 23.541], [0.346, 7.757, 19.166], [0.837, 7.648, 16.894], [4.448, 2.564, 16.86], [7.862, 10.417, 19.903], [4.274, 3.526, 23.602], [7.496, 4.041, 18.052], [2.607, 6.511, 19.456], [4.255, 3.907, 18.421], [1.385, 6.572, 12.804], [1.338, 5.754, 10.582], [10.279, 4.958, 12.27], [1.862, 4.888, 14.408], [8.515, 4.317, 14.052], [7.136, 1.172, 10.156], [6.842, 2.916, 16.489], [8.272, 6.062, 12.732], [2.894, 3.973, 14.594], [7.153, 9.499, 15.392], [5.648, 2.359, 16.125], [4.244, 4.264, 14.526], [7.576, 7.529, 16.038], [0.829, 5.724, 11.855], [10.177, 3.232, 13.892], [7.419, 0.622, 14.202], [2.627, 7.904, 17.85], [1.65, 6.262, 14.114], [9.685, 0.614, 17.778], [5.466, 1.525, 15.078], [5.783, 7.757, 12.351], [3.057, 0.127, 17.718]]}, "run_times": ["melt and quench of 2 cells with the learned potential PET-MAD, 64 runs (166 atoms): 3,548 to 6,232 s each on 4 vCPUs (AMD EPYC, Intel Xeon).", "r²SCAN relaxation, 127 runs (166 atoms): 503 to 9,206 s each on 16 vCPUs (AMD EPYC, Intel Xeon).", "HSE06 single point, 4 runs (166 atoms): 653 to 1,732 s each on 16 vCPUs (AMD EPYC, Intel Xeon)."]}